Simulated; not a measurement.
{"formula": "Ba2FeInO5", "space_group": "Cmc2_1", "property": "band gap and magnetic moments under pressure", "method": {"name": "r²SCAN+U (U = 2.5 eV on Fe), from cells of slightly less and more volume with the shape and atoms relaxed, at 0 K", "program": "dft", "known_error": "In our tests of r²SCAN on nine mostly stiff crystals without moments, the gap's dE/d ln V was on average 1.0 eV from the measured one and its dE/dP 7 meV per GPa, though a soft crystal's error per GPa can be many times that, and those tests say nothing of a magnet's slopes."}, "notes": ["The remaining notes are on the crystal's structure and ground state.", "In our tests on oxides, the gap in r²SCAN with a U missed measured ones by 0.5 eV on average, and was about as often too wide as too narrow.", "r²SCAN+U can choose the wrong magnetic order, or give one to a crystal that really has none."], "values": {"gap_slope_with_pressure_meV_per_GPa": 19.2, "gap_slope_with_log_volume_eV": -1.54, "least_direct_gap_slope_with_log_volume_eV": -1.4, "log_moment_slope_with_log_volume": 0.04, "hydrostatic_bulk_modulus_GPa": 80.1}, "structure": {"cell": {"a": 3.465, "b": 15.149, "c": 10.933}, "sites": [["Ba", "4a", 0, 0.1122, 0], ["Ba", "4a", 0, 0.1321, 0.3658], ["Fe", "4a", 0, 0.4435, 0.2332], ["In", "4a", 0, 0.212, 0.6562], ["O", "4a", 0, 0.0532, 0.6568], ["O", "4a", 0, 0.2914, 0.0313], ["O", "4a", 0, 0.3209, 0.2872], ["O", "4a", 0, 0.349, 0.678], ["O", "4a", 0, 0.4981, 0.3827]], "relaxed_in": "r²SCAN+U (U = 2.5 eV on Fe)", "starting_structure": "a calculated one from the Alexandria database"}, "ground_state": {"method": "r²SCAN+U", "program": "dft", "energy_above_hull_meV_per_atom": 89, "band_gap_eV": 2.93, "magnetic_order": "antiferromagnetic"}, "notes_on_the_results": {"notes": ["With 2% less and more volume (steps of 0.02 in ln V), and the shape and atoms relaxed, in the same magnetic order, the pressure changes by +1.67 and −1.53 GPa, which is a bulk modulus of 80.1 GPa. Each 1% of volume changes a by 0.20%, b by 0.41% and c by 0.39%.", "The r²SCAN+U gap changes by +27 meV when squeezed and by −34 meV when stretched, so dE/d ln V is −1.54 eV and dE/dP is 19.2 meV per GPa.", "The least direct gap changes by +26 meV when squeezed and by −30 meV when stretched, so its dE/d ln V is −1.40 eV and its dE/dP is 17.5 meV per GPa.", "The integral of the spin density's size, which is 0.53 μB per atom, changes by −0.08% when squeezed and by +0.07% when stretched, so d ln m/d ln V is 0.04.", "The remaining notes are on the crystal's structure and ground state.", "The crystal lies 89 meV per atom above another structure of this formula, one built by analogy with a form of Ba₂InGaO₅, in space group Ima2."]}, "run_times": {"this_property": ["r²SCAN+U relaxation in a fixed cell, 9 runs (36 atoms, 72 k-points, spin-polarised): from 2.1 min (4 steps) to 5.4 min (5 steps) on 16 vCPUs, summing to 29 min.", "r²SCAN+U single point with band energies, 3 runs (36 atoms, 72 k-points, spin-polarised): from 80 s to 2.0 min (both of those: bands at 29 k-points) on 16 vCPUs (Intel Xeon), summing to 5.1 min.", "Together these used 9.0 vCPU-hours."]}}